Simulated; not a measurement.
{"title": "Cl• breaking the Si–Si back bond of (*Si)₃SiBr, on Si(111), with one Br on each top Si atom", "sort": "a radical's attack on a back bond", "process": "chemical etching, by neutral molecules or atoms in a vacuum, with no ions, light or solvent", "equation": "(*Si)₃SiBr + Cl(g) → Si46–Cl73–Si43, with the radical bridging the two atoms whose bond has parted", "notation": "A star marks an atom that is bound to the rest of the solid, a dot a dangling bond, and (g) one molecule or atom in the gas.", "surface": "Si(111), with one Br on each top Si atom. It was made from the H-ended face, with Br in place of each H.", "molecules": ["Cl, chlorine atom"], "series": [{"series": "A radical breaks one of a surface atom's bonds (the surface: Si(111), with one Br on each top Si atom; the site: 1; the bond: to *Si (a back bond); the atom's end groups: Br; the atom's bonds to the solid: 3; the atom that the radical attacks: the reacting one)", "what_changes": "the etchant", "here": "Cl"}, {"series": "A radical breaks one of a surface atom's bonds (the etchant: Cl; the atom's end groups: Br; the atom's bonds to the solid: 3; the atom that the radical attacks: the reacting one; the kind of bond: one to the solid)", "what_changes": "the surface and its site", "here": "Si(111), with one Br on each top Si atom; site 1; (*Si)₃SiBr; bond to *Si (a back bond)"}, {"series": "A radical breaks one of a surface atom's bonds (the etchant: Cl; the surface: Si(111), with one Br on each top Si atom; the site: 1; the atom's end groups at first: Br; the atom that the radical attacks: the reacting one; the kind of bond: one to the solid; the earlier steps' gas: Br₂)", "what_changes": "the number of earlier steps on that atom", "here": "0, (*Si)₃SiBr, bond to *Si (a back bond)"}], "method": {"slab": "The slab was cut from the bulk crystal, with 3 bilayers and an H-capped back. The lowest bilayer and its H are held. For this record DFT relaxed all but the 27 held atoms of the slab's 72 (Si₅₄H₉Br₉), in a periodic cell of 11.53 by 11.53 Å at 120° (1.15 nm²) that is 27.5 Å high.", "dft": "Plane-wave PAW DFT, with a cutoff of 510 eV (around which the plane waves fade out), a 2×2 mesh of k-points shifted from Γ by 0.5 and 0.5 of a step, Gaussian smearing of 0.01 eV and a dipole correction. Each gas is one molecule in a box, at the same cutoff. Structures were converged on r²SCAN+rVV10's own forces, to 0.03 eV/Å unless a doubt says otherwise, by our optimiser, in which a learned potential only chooses the next point. Each energy is then a single point with a search for lower electronic states, magnetic ones included. The values in HSE06-D3(BJ), rev-vdW-DF2 and RPBE are such single points on r²SCAN+rVV10's structures, and not those methods' own minima or saddles. RPBE has no dispersion term, so can put a state that dispersion binds, as it does a large adsorbed molecule, far too high.", "search": "Paths were searched with the potential PET-MAD (PET-MAD-S 1.6, learned from r²SCAN without spin), with D3(BJ) added. From 3 choices of reacting atoms it relaxed 102 poses with the bonds half made, tried to climb from 10 of them to saddles, and drove the bonds from 10 other starts, and found 11 paths, repeats included. 4 of the lowest paths were then tried in DFT. The record gives one that runs downhill from the gas if there is one, and otherwise the lowest, preferring those without side reactions. Each saddle has a negative curvature in DFT, and was followed down on both sides. A lower path, or another reaction altogether, may exist. Any barrier between the gas and the path's start wasn't searched for in DFT. Beside those counts, a second search from 27 new starts, with another learned potential, offered DFT one further path. Paths that begin after some other reaction were refused. The lowest product was also sought by a second search, from new starts. Products with no other broken bond were also sought from every side of the bond. In a further try DFT led the etchant to the bond along 5 open lines, which PET-MAD had helped to choose. On a line, one of the etchant's atoms was held near points 0.2 Å apart while the rest relaxed roughly, and was then let go. Saddles were sought freely from the humps of any line that ended as asked. Of 5 starts, none gave the step's new bonds with no other change, and 5 took the etchant to another atom or bond. DFT then repeated 1 refused start, from this try or the earlier searches, with the same step at any atom that is equivalent by symmetry now counting. That gave no whole path that could be used.", "clusters": "A value “on a cluster” is the slab's in HSE06-D3(BJ), plus the named method's less HSE06-D3(BJ)'s on H15BrClSi7, which is cut from each structure around the reacting atoms, with H on its 15 cut bonds. A gas is its own cluster. Those runs are the DFT code's, all-electron and scalar-relativistic, with the functionals in x2c-TZVPPall with added diffuse functions, and with no counterpoise correction. CCSD(T) is on restricted Hartree–Fock orbitals, with a frozen core and frozen natural orbitals, in x2c-TZVPPall, and MP2 adds the step to x2c-QZVPPall with diffuse functions, without extrapolating. Whatever the cluster leaves out, such as most of a molecule's binding by dispersion, stays the hybrid's. The lowest product has a cluster of its own, around its reacting atoms and any other changed bonds, which is cut from the surface before the step too. No test of that cut is given.", "zero_point_terms": "They are harmonic, from the vibrations of 9 atoms at and around the reacting bonds, with all the others held.", "warnings": "The optimiser's points go through the program's interface for dynamics, which can warn of a trajectory's energy whenever the search jumps to an unrelated structure. A real change of electronic state at a given structure shows against its single point, and is then listed as a doubt."}, "known_errors": ["For five abstractions of H from silanes and germane by H or Br atoms in the gas, whose measured activation energies are 0.03 to 0.22 eV, r²SCAN+rVV10 and HSE06-D3(BJ) gave no barrier, and CCSD(T) on r²SCAN+rVV10's paths was 67% too low, so all missed our mark. The highest step of one atom's removal didn't predict the measured activation energies of eight whole etches of Si and SiO₂, and missed our mark. Three of those, all by halogens or their atoms, had a stage for which no path to a stable product was found, and the other five were off by 0.8 eV on average (about 80%).", "In a random 44 steps with a whole barrier, a harder search from another seed moved that by a mean 0.04 eV (3%), and lowered no highest saddle by over 0.05 eV, but in two it found only a barrier 0.3 or 0.5 eV (5 or 48%) higher. Of eight with a partial or stray path, it lowered one by 1.05 eV (75% of those barriers' mean). Of 11 with no barrier, it gave a saddle in one. ", "Energies are electronic ones, extrapolated to no smearing, with no zero-point, thermal or entropy terms and no spin–orbit coupling. They hold for this slab and coverage, and the slab's size wasn't varied for this case.", "A radical's barrier depends on the side from which it comes, and even a harder search can miss the best side. "], "doubts": ["Semilocal DFT spreads an unpaired electron too widely, which usually lowers a radical's barriers, and can remove them.", "Spin–orbit coupling is left out. It lowers a free halogen atom more than a bound one, so energies from the gas are too low, slightly for Cl and most for I.", "Some of these results are doubtful; see the notes after them."], "reacting_bonds": {"mechanism_searched": "The radical binds to the reacting Si atom, and the bond parts. An attack on the bond's other atom is another step.", "site_and_mechanism": "directly", "bonds_to_form": ["Si46–Cl73"], "bonds_to_break": ["Si46–Si43"]}, "outcome": "One saddle was found on the path. ", "values": [{"quantity": "barrier, for a later part of the step", "definition": "The energy of the saddle less that of the adsorbed complex. The path itself starts 0.92 eV above the latter, and no barrier between those two was calculated.", "eV": {"r²SCAN+rVV10": 1.11, "CCSD(T) on a cluster": 1.07, "HSE06-D3(BJ)": 1.03, "rev-vdW-DF2": 1.04, "RPBE": 1.63, "ωB97M-V on a cluster": 0.98}, "agreement": "The slab's 3 methods with dispersion span 0.08 eV, or 7% of r²SCAN+rVV10's value.", "zero_point_term_to_add_eV": {"r²SCAN+rVV10": 0.0}}, {"quantity": "saddle's energy from the gas, for a later part of the step", "definition": "The energy of the saddle less that of the reactants apart. It's negative where the saddle lies below the gas's level.", "eV": {"r²SCAN+rVV10": 0.62, "CCSD(T) on a cluster": 0.92, "HSE06-D3(BJ)": 0.66, "rev-vdW-DF2": 0.38, "RPBE": 1.29, "ωB97M-V on a cluster": 0.75}, "agreement": "The slab's 3 methods with dispersion agree on the sign, and span 0.28 eV, or 45% of r²SCAN+rVV10's value. RPBE, without dispersion, has the same sign as r²SCAN+rVV10.", "zero_point_term_to_add_eV": {"r²SCAN+rVV10": 0.0}}, {"quantity": "reverse barrier, for a part of the step", "definition": "The energy of the saddle less that of intermediate 1.", "eV": {"r²SCAN+rVV10": 0.17, "CCSD(T) on a cluster": 0.23, "HSE06-D3(BJ)": 0.2, "rev-vdW-DF2": 0.03, "RPBE": 0.11, "ωB97M-V on a cluster": 0.26}, "agreement": "The slab's 3 methods with dispersion span 0.17 eV, or 100% of r²SCAN+rVV10's value.", "zero_point_term_to_add_eV": {"r²SCAN+rVV10": -0.03}}, {"quantity": "adsorption energy", "definition": "The energy of the adsorbed complex less that of the reactants apart. It's negative where the gas binds, before it reacts. Only places near the reacting sites were searched.", "eV": {"r²SCAN+rVV10": -0.49, "CCSD(T) on a cluster": -0.15, "HSE06-D3(BJ)": -0.38, "rev-vdW-DF2": -0.66, "RPBE": -0.35, "ωB97M-V on a cluster": -0.23}, "agreement": "The slab's 3 methods with dispersion agree on the sign, and span 0.28 eV, or 57% of r²SCAN+rVV10's value. RPBE, without dispersion, has the same sign as r²SCAN+rVV10.", "zero_point_term_to_add_eV": {"r²SCAN+rVV10": 0.01}}, {"quantity": "reaction energy", "definition": "The energy of the path's end less that of the reactants apart. It's negative where the step releases energy. The product is the minimum in which this path ends, and may not be the lowest.", "eV": {"r²SCAN+rVV10": 0.5, "CCSD(T) on a cluster": null, "HSE06-D3(BJ)": 0.5, "rev-vdW-DF2": 0.38, "RPBE": 1.23, "ωB97M-V on a cluster": null}, "agreement": "The slab's 3 methods with dispersion agree on the sign, and span 0.12 eV, or 24% of r²SCAN+rVV10's value. RPBE, without dispersion, has the same sign as r²SCAN+rVV10.", "zero_point_term_to_add_eV": {"r²SCAN+rVV10": 0.04}}, {"quantity": "reaction energy to the lowest product found", "definition": "The same equation's energy, to the lowest product of a separate search over sites and conformers, which a learned potential proposed and DFT relaxed. No path to that product was calculated. This case's series take this value. Its route or site: directly. In it Si43 is bonded to Si47, Si52, Si28 and Cl73; Si46 is bonded to Cl73, Br64, Si37 and Si45; Cl73 is bonded to Si46 and Si43.", "eV": {"r²SCAN+rVV10": 0.44, "CCSD(T) on a cluster": 0.68, "HSE06-D3(BJ)": 0.46, "rev-vdW-DF2": 0.35, "RPBE": 1.17, "ωB97M-V on a cluster": 0.49}, "agreement": "The slab's 3 methods with dispersion agree on the sign, and span 0.11 eV, or 25% of r²SCAN+rVV10's value. RPBE, without dispersion, has the same sign as r²SCAN+rVV10."}], "notes": ["Where two minima follow each other on the path, the saddle between them wasn't located. They can differ in conformation or in bonding.", "CCSD(T) on a cluster gave no energy for the path's end. A closed shell or a doublet on the cluster can't stand for the slab's spin.", "ωB97M-V on a cluster gave no energy for the path's end. A closed shell or a doublet on the cluster can't stand for the slab's spin."], "states": {"about": "All of these are r²SCAN+rVV10's, unless a key names another method. An atom's number is its place in the cell, and a bonded neighbour is any atom within about 1.3 times the sum of the covalent radii, which at a saddle can be a mere contact. Energies count from the surface before the step, with any arriving gas far away. An imaginary wavenumber is from DFT's curvature along a direction that the optimiser's model gave, so its size is a lower limit. Bader's charges are left out where their basins were doubtful, and on a slab with covalent bonds between like atoms, where their signs can mislead. Löwdin's are on another scale, and are too positive by the electrons that their orbitals miss, as their mean shows. Atoms' moments are Hirshfeld's. A slab's gap and edges are those of the whole thin slab at its k-points, surface states and underside included, so they aren't the material's own. Those points omit Γ, so they can overstate even the slab's gap, and serve only to compare states. The dipole is the whole cell's, and is positive where its positive end is on top.", "in_order": [{"state": "the surface before the step", "is": "a minimum", "lengths_Å": {"Si46–Si43": 2.35}, "bonded_neighbours_Å": {"Si43": "Si47 2.35, Si52 2.35, Si46 2.35, Si28 2.36", "Si46": "Br64 2.23, Si45 2.35, Si37 2.35, Si43 2.35"}, "loewdin_charges_e": {"Si43": -0.02, "Si46": 0.31, "mean of all atoms": 0.04}, "gap_eV": {"r²SCAN+rVV10": 1.27, "HSE06-D3(BJ)": 1.71}, "band_edges_from_the_vacuum_eV": {"r²SCAN+rVV10": {"highest_filled": -5.68, "lowest_empty": -4.41}, "HSE06-D3(BJ)": {"highest_filled": -5.99, "lowest_empty": -4.28}}, "dipole_e_Å": -0.49}, {"state": "the arriving gas", "is": "an atom of Cl", "bonded_neighbours_Å": {"Cl73": "none"}, "loewdin_charges_e": {"Cl73": 0.01, "mean of all atoms": 0.01}, "moments_muB": {"molecule": 1.0, "Cl73": 1.0}}, {"state": "the adsorbed complex", "is": "a minimum off the path, the lowest that was found with the gas whole, which may lie at another site", "energy_eV": -0.49, "lengths_Å": {"Cl73–Br64": 2.78, "Cl73–Br68": 3.57}, "bonded_neighbours_Å": {"Br64": "Si46 2.25", "Br68": "Si50 2.21", "Cl73": "none"}, "loewdin_charges_e": {"Br64": 0.02, "Br68": -0.1, "Cl73": -0.28, "mean of all atoms": 0.04}, "moments_muB": {"cell": 1.0, "Cl73": 0.62, "Br64": 0.17}, "gap_eV": {"r²SCAN+rVV10": 0.15, "HSE06-D3(BJ)": 0.58}, "dipole_e_Å": -0.94}, {"state": "the path's start", "is": "a minimum", "energy_eV": 0.43, "lengths_Å": {"Si46–Cl73": 2.1, "Si46–Si43": 2.4}}, {"state": "the saddle", "is": "a saddle", "energy_eV": 0.62, "lengths_Å": {"Si46–Cl73": 2.08, "Si46–Si43": 2.65}, "angles_deg": {"Si43–Si46–Cl73": 72}, "imaginary_wavenumber_per_cm": 426, "bonded_neighbours_Å": {"Si43": "Si52 2.35, Si28 2.36, Si47 2.37, Si46 2.65", "Si46": "Cl73 2.08, Br64 2.30, Si37 2.36, Si45 2.39, Si43 2.65", "Cl73": "Si46 2.08"}, "loewdin_charges_e": {"Si43": 0.0, "Si46": 0.48, "Cl73": -0.15, "mean of all atoms": 0.04}, "moments_muB": {"cell": 1.0, "Si43": 0.21}, "gap_eV": {"r²SCAN+rVV10": 0.06, "HSE06-D3(BJ)": 0.4}, "dipole_e_Å": -0.51}, {"state": "intermediate 1", "is": "a minimum", "energy_eV": 0.44, "lengths_Å": {"Si46–Cl73": 2.06, "Si46–Si43": 3.21}, "bonded_neighbours_Å": {"Si43": "Si52 2.34, Si47 2.34, Si28 2.34, Cl73 2.55", "Si46": "Cl73 2.06, Br64 2.25, Si37 2.36, Si45 2.36", "Cl73": "Si46 2.06, Si43 2.55"}, "loewdin_charges_e": {"Si43": 0.01, "Si46": 0.54, "Cl73": -0.07, "mean of all atoms": 0.05}, "moments_muB": {"cell": 1.0, "Si43": 0.4, "Cl73": 0.12}, "gap_eV": {"r²SCAN+rVV10": 0.76, "HSE06-D3(BJ)": 1.09}, "dipole_e_Å": -0.46, "other_bonds_since_the_reactants": "Si43–Cl73 formed"}, {"state": "the path's end", "is": "a minimum", "energy_eV": 0.5, "lengths_Å": {"Si46–Cl73": 2.11, "Si46–Si43": 3.68}, "bonded_neighbours_Å": {"Si43": "Cl73 2.21, Si52 2.32, Si47 2.32, Si28 2.34", "Si46": "Cl73 2.11, Br64 2.24, Si45 2.31, Si37 2.31", "Cl73": "Si46 2.11, Si43 2.21"}, "loewdin_charges_e": {"Si43": 0.18, "Si46": 0.51, "Cl73": 0.02, "mean of all atoms": 0.05}, "gap_eV": {"r²SCAN+rVV10": 0.0, "HSE06-D3(BJ)": 0.0}, "dipole_e_Å": -0.38, "other_bonds_since_the_reactants": "Si43–Cl73 formed"}]}, "structures": {"about": "Positions in Å of the reacting groups and the atoms that hold them, with the vacuum along +z. The minima and saddles are r²SCAN+rVV10's. The slab is periodic in its plane, so two bonded atoms may be printed a cell apart.", "the path's start": "Si28 1.91 5.55 11.43; Si37 5.75 5.51 13.83; Si43 2.02 5.49 13.79; Si45 3.87 2.25 13.83; Si46 3.89 4.41 14.85; Si47 1.93 7.74 14.51; Si52 0.02 4.44 14.51; Br64 5.42 3.53 16.49; Cl73 2.88 4.99 16.59", "the saddle": "Si28 1.92 5.55 11.42; Si37 5.78 5.54 13.83; Si43 1.98 5.51 13.77; Si45 3.83 2.23 13.82; Si46 4.06 4.34 14.91; Si47 1.95 7.76 14.51; Si52 0.03 4.43 14.52; Br64 5.34 3.57 16.66; Cl73 2.86 5.11 16.41", "the path's end": "Si28 1.96 5.53 11.38; Si37 5.85 5.55 13.79; Si43 1.52 5.78 13.66; Si45 3.87 2.15 13.79; Si46 4.51 4.05 14.94; Si47 1.83 7.93 14.49; Si52 -0.18 4.44 14.49; Br64 4.77 3.90 17.16; Cl73 2.73 5.09 15.39"}, "notes_on_the_results": {"doubts": ["The path's start lies 0.92 eV above the adsorbed complex. No path up to it was converged, so a higher saddle may lie there.", "Another proposed path, which might be lower, came to nothing in DFT. The etchant had already reacted where the path began.", "In the path's start and the path's end the total moment doesn't fit the number of electrons, since levels are partly filled over the k-points. That is no true spin state of one reacting site.", "In the adsorbed complex the gas has no covalent bond to the surface, but has taken 0.3 of an electron from it by Bader's charges, and the gap is only 0.15 eV. Semilocal DFT favours such a transfer, so that state is probably too low."]}, "run_times": ["r²SCAN+rVV10 relaxation, with the learned potential PET-MAD choosing the steps, 9 runs (72 to 73 atoms): 26 to 2,212 s each on 16 vCPUs (AMD EPYC, Intel Xeon).", "r²SCAN+rVV10 single point, with a search for lower electronic states, 13 runs (72 to 73 atoms): 44 to 715 s each on 16 vCPUs (AMD EPYC, Intel Xeon, Intel Xeon Platinum 8488C).", "search for the step's paths with the learned potential PET-MAD and D3(BJ) (73 atoms): 856 s on 16 vCPUs (AMD EPYC).", "starts for a second search with the learned potential PET-MAD and D3(BJ) (73 atoms): 118 s on 8 vCPUs (AMD EPYC).", "searches for saddles and their ends with a learned potential, and not DFT (73 atoms): 57 s on one shared H100.", "single points on a second search's paths with the learned potential PET-MAD and D3(BJ) (73 atoms): 21 s on 4 vCPUs (Intel Xeon).", "r²SCAN+rVV10 relaxation of a molecule in the DFT code, with the learned potential PET-MAD choosing the steps (1 atoms): 75 s on 8 vCPUs (AMD EPYC).", "r²SCAN+rVV10 single point of a molecule in the DFT code, with a search for lower electronic states (1 atoms): 127 s on 8 vCPUs (AMD EPYC).", "r²SCAN+rVV10 search for saddles and their ends in the DFT code, with the learned potential PET-MAD choosing the steps (73 atoms): 9,604 s on 16 vCPUs (AMD EPYC).", "search for the lowest product with the learned potential PET-MAD and D3(BJ) (73 atoms): 162 s on 16 vCPUs (AMD EPYC).", "first guesses at the step's saddles with the learned potential PET-MAD and D3(BJ) (73 atoms): 155 s on 16 vCPUs (AMD EPYC).", "relaxations with a learned potential, and not DFT (73 atoms): 20 s on one shared H100.", "checks of the proposed structures with the learned potential PET-MAD and D3(BJ) (73 atoms): 16 s on 8 vCPUs (AMD EPYC).", "rev-vdW-DF2 single point, with a search for lower electronic states, 3 runs (72 to 73 atoms): 43 to 239 s each on 16 vCPUs (AMD EPYC, Intel Xeon).", "RPBE single point, with a search for lower electronic states, 3 runs (72 to 73 atoms): 25 to 79 s each on 16 vCPUs (AMD EPYC, Intel Xeon).", "HSE06-D3(BJ) single point, with a search for lower electronic states, 2 runs (73 atoms): 15 to 19 s each on one H100.", "rev-vdW-DF2 single point of a molecule in the DFT code, with a search for lower electronic states (1 atoms): 102 s on 8 vCPUs (AMD EPYC).", "RPBE single point of a molecule in the DFT code, with a search for lower electronic states (1 atoms): 35 s on 8 vCPUs (AMD EPYC).", "HSE06-D3(BJ) single point of a molecule in the DFT code, with a search for lower electronic states (1 atoms): 33 s on 8 vCPUs (AMD EPYC).", "HSE06-D3(BJ) single point, with a search for lower electronic states (72 atoms): 13 s on one H200.", "rev-vdW-DF2 single points on 3 structures in the DFT code, with a search for lower electronic states (73 atoms): 281 s on 16 vCPUs (Intel Xeon).", "RPBE single points on 3 structures in the DFT code, with a search for lower electronic states (73 atoms): 164 s on 16 vCPUs (AMD EPYC).", "HSE06-D3(BJ) single points on 3 structures in the DFT code, with a search for lower electronic states (73 atoms): 48 s on one H100.", "r²SCAN+rVV10 force constants by finite differences in the DFT code, 5 runs (72 to 73 atoms): 239 to 2,601 s each on 16 vCPUs (AMD EPYC, Intel Xeon, Intel Xeon 6975P-C).", "r²SCAN+rVV10 force constants by finite differences in the DFT code (1 atoms): 80 s on 8 vCPUs (AMD EPYC).", "search for open lines to the bond with the learned potential PET-MAD and D3(BJ) (73 atoms): 368 s on 16 vCPUs (AMD EPYC).", "r²SCAN+rVV10 search for a direct attack in the DFT code, with the learned potential PET-MAD choosing the steps, 6 runs (73 atoms): 840 to 4,189 s each on 16 vCPUs (AMD EPYC, Intel Xeon).", "search for an intact product with the learned potential PET-MAD and D3(BJ) (73 atoms): 285 s on 16 vCPUs (AMD EPYC).", "single points of a molecule or a capped cluster in HSE06-D3(BJ), ωB97M-V, r²SCAN+rVV10, in a triple-zeta basis, in the DFT code, 6 runs (1 to 24 atoms): 4 to 236 s each on 8 vCPUs (AMD EPYC, Intel Xeon).", "CCSD(T) of a molecule or a capped cluster in a triple-zeta basis, with MP2 in a quadruple-zeta one, in the DFT code (23 atoms): 182 s on 16 vCPUs (AMD EPYC).", "CCSD(T) of a molecule or a capped cluster in a triple-zeta basis, with MP2 in a quadruple-zeta one, in the DFT code (1 atoms): 3 s on 8 vCPUs (AMD EPYC).", "CCSD(T) of a molecule or a capped cluster in a triple-zeta basis, with MP2 in a quadruple-zeta one, in the DFT code, 4 runs (24 atoms): 381 to 2,327 s each on 32 vCPUs (AMD EPYC, Intel Xeon)."]}